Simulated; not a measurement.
{"formula": "PaHCl2", "space_group": "P6_3/mmc", "property": "magnetic ground state among collinear orders", "method": {"name": "r²SCAN+rVV10", "program": "dft", "known_error": "On compounds of Ce, Yb and the actinides in our tests, it told rightly whether a magnet has a net moment or is an antiferromagnet in 29 of 41, and gave moments to 30 of 43 that have no magnetic order. Its competing phases and elements may have used any of our builds. Put on one zero, their energies agreed within 0.13 meV per atom in nine of ten, but about one magnetic run in fifty ended in another state."}, "notes": ["The moments are spins alone, and a site's is that within a sphere whose radius is about 0.4 of its atom's shortest bond.", "The values with spin–orbit coupling rest on a further run, with no atom moved and the spins started along c. All the others leave it out.", "The polarisation is averaged over about 0.1 eV.", "Few compounds of Pa have been made, so a missing competing phase is likelier than usual.", "A partly filled 5f shell has several states in r²SCAN, and a calculation can end in one that is up to 0.1 eV per atom above the lowest, with another gap and another ranking of the magnetic orders. In our tests, r²SCAN's volumes for metals with moments on uranium, plutonium or americium ran from 6% too small to 15% too large.", "Without a U, r²SCAN+rVV10 can turn an insulating oxide or halide with moments into a metal.", "r²SCAN+rVV10 can give a metal moments that are too large, or that the real one lacks, and can choose the wrong order."], "caution": "Some of these results are doubtful; see the notes after them.", "structure": {"cell": {"a": 3.798, "c": 13.306}, "sites": [["Pa", "2b", 0, 0, 0.25], ["H", "2c", "1/3", "2/3", 0.25], ["Cl", "4f", "1/3", "2/3", 0.6088]], "relaxed_in": "r²SCAN+rVV10", "starting_structure": "a calculated one from the Alexandria database"}, "values": {"magnetic_order": "ferromagnetic", "kind_of_order_is_decided_in_this_method": false, "net_moment_μB_per_formula_unit": 2.0, "magnetisation_T": 0.28, "site_moments_μB": {"Pa": 1.16, "H": 0.04}, "spin_polarisation_at_fermi_level_percent": 100, "whole_band_gap_of_the_insulating_spin_eV": 4.99, "with_spin_orbit": {"sizes_of_spin_moments_μB": {"Pa": 1.08}, "net_spin_moment_μB_per_formula_unit": 1.94}, "without_it_on_the_same_k_points": {"sizes_of_spin_moments_μB": {"Pa": 1.16}, "net_spin_moment_μB_per_formula_unit": 2.0}, "list_of_orders": [{"order": "parallel spins", "energy_meV_per_magnetic_atom": 0}, {"order": "spins opposed in none of the Pa–Pa pairs at 3.80 Å and half at 6.65 Å", "energy_meV_per_magnetic_atom": 0.4}, {"order": "spins opposed in none of the Pa–Pa pairs at 3.80 Å and all at 6.65 Å", "energy_meV_per_magnetic_atom": 0.7}, {"order": "spins opposed in 1/3 of the Pa–Pa pairs at 3.80 Å and half at 6.65 Å", "energy_meV_per_magnetic_atom": 109}]}, "ground_state": {"method": "r²SCAN+rVV10", "program": "dft", "energy_above_hull_meV_per_atom": 0}, "notes_on_the_results": {"notes": ["By their coarse meshes of k-points, the list's energies can be several meV off.", "The moments on protactinium are the spins alone, without the orbital moment, which opposes the spin and is usually as large or larger. The real moments on protactinium, and their order, may be quite different, and in many such metals they vanish.", "The magnetic order is undecided, since the lowest states are too close to rank with confidence. One of them has opposed spins and no net moment, and the values are for another.", "This is the lowest state found from 15 collinear starts. The list's distances and energies, per Pa, are from rougher runs with fewer k-points, on the structure relaxed from parallel spins. With the two compared states relaxed and with the full k-points, the best other state of short period (spins opposed in none of the pairs at 3.80 Å and all at 6.65 Å) lies 0.7 meV per Pa higher. An order that turns over less often, as with two layers up and two down, or unevenly, as with one spin in four, lies closer to parallel spins, at +0.4 meV per Pa with the full k-points, but isn't counted as the best other state. The list leaves out further states, from +183 up.", "It is a half-metal, with its gap in the minority spin. DFT can miss strong correlation in the 5f bands of protactinium, so the real states at the Fermi level may be quite different."]}}